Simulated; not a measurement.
{"formula": "Ba2SiS4", "space_group": "Pnma", "property": "orbital make-up of the electronic states", "method": {"name": "r²SCAN+rVV10, with Löwdin's projections of the states", "program": "our DFT code", "known_error": "In our tests on 61 crystals, our DFT code and VASP agreed within 0.05 eV on a centre and 1 point on a share nine times in ten, but another choice of orbitals often changes a share by 10 to 60% of itself, and typically moves a centre by 0.1 eV, or by 0.3 for an early metal's d and 0.7 for a metal's p."}, "notes": ["Our DFT code projects the states on free atoms' orbitals, made orthogonal by Löwdin's method, and our own script averages over energy, so counts and shares are approximate.", "A shell's centre is the mean energy of the middle 80% of its filled states, over all its element's atoms, and its marks are the means around their 10% and 90% points. Its count includes its share of the bonds, so a formally empty shell has one too.", "Energies are from the valence-band top, and states are counted down to −17 eV. A shell may have gaps between its marks, so its centre is a mean and needn't be a level. Weight in a distant band can pull a mark far out, and the centre too.", "The shares of the highest filled and the lowest empty state are means over any states that are degenerate with them. Those within 0.3 eV can differ, since a flatter band nearby can outweigh that state.", "The rest of the states lies in shells that aren't named, such as most elements' outer s, or in no orbital, as between the atoms. Most metals' empty p shells aren't projected on, so their neighbours' counts and shares take in part of that weight.", "The empty d shell of Ba is projected on for the shares, and not for the counts.", "The d shell of Ba is wide enough to take in part of the neighbours' states, so its weight in the filled states can be too high.", "These states are calculated without spin–orbit coupling, which would split Ba 5p.", "The remaining notes are on the crystal's structure and ground state.", "The gap in r²SCAN+rVV10 is typically 20 to 30% too narrow, by our tests."], "values": {"filled_shells": {"Ba 5p": {"electrons_per_atom": 6.0, "centre_eV": -12.06, "lower_mark_eV": -12.8, "upper_mark_eV": -11.2}, "Si 3p": {"electrons_per_atom": 2.3, "centre_eV": null, "lower_mark_eV": null, "upper_mark_eV": -3.1}, "S 3p": {"electrons_per_atom": 5.1, "centre_eV": -1.82, "lower_mark_eV": -4.5, "upper_mark_eV": -0.4}}, "shares_within_0.3_eV_of_the_valence_band_top_percent": {"S 3p": 92, "Ba 5d": 6, "the rest": 2}, "shares_within_0.3_eV_of_the_conduction_band_bottom_percent": {"Ba 5d": 59, "S 3p": 8, "Si 3p": 6, "the rest": 27}, "shares_of_the_highest_filled_state_percent": {"S 3p": 95, "Ba 5d": 4, "the rest": 1}, "shares_of_the_lowest_empty_state_percent": {"Ba 5d": 50, "S 3p": 10, "Si 3p": 6, "the rest": 35}}, "structure": {"cell": {"a": 8.924, "b": 6.758, "c": 12.035}, "sites": [["Ba", "4c", 0.0204, 0.25, 0.1709], ["Ba", "4c", 0.367, 0.25, 0.911], ["Si", "4c", 0.2677, 0.25, 0.5759], ["S", "4c", 0.003, 0.25, 0.9024], ["S", "4c", 0.1911, 0.25, 0.409], ["S", "8d", 0.1747, 0.5058, 0.6475]], "relaxed_in": "r²SCAN+rVV10", "starting_structure": "a calculated one from the Materials Project"}, "ground_state": {"method": "r²SCAN+rVV10", "program": "our DFT code", "energy_above_hull_meV_per_atom": 0, "magnetic_order": "none"}, "notes_on_the_results": {"notes": ["Part of Si 3p lies far down, among the s bands, which pull its lower mark down to −12.6 eV, and can pull its centre too, which comes out at −6.72 eV, so neither is given as a value.", "The highest energy at which Ba 5p holds most of the states is −11.67 eV, with no empty range between that and the next filled states."]}, "run_times": {"this_property": ["Our DFT code, r²SCAN+rVV10 single point with density of states, 2 runs (28 atoms, 36 k-points, 280-point k-mesh for the density of states): 54 to 63 s each on 16 vCPUs (AMD EPYC).", "Of these, the runs added for the analysis of the shells (methods run: r²SCAN+rVV10) used 17 vCPU-minutes.", "Of these, the runs added for the analysis of the band edges (methods run: r²SCAN+rVV10) used 14 vCPU-minutes.", "A calculation may also rest on runs that weren't added for it."]}}